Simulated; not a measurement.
{"formula": "V2S3", "space_group": "P-1", "property": "surface energy and work function", "of": {"face": "(0 1 0)", "termination": "VS2, with V2S2 at 1.14 Å beneath it as cut"}, "method": {"name": "r²SCAN on a slab", "program": "dft", "known_error": "In our r²SCAN tests on four faces of Fe and Ni, work functions were 0.25 to 1.0 eV too low, and Fe's mean surface energy matched measurement; other magnets' are untested."}, "notes": ["The slab was started in the crystal's magnetic order, and no other was tried at the face.", "The surface stress is rough: in our test on one face of a metal, it went from 0.8 to 1.9 N/m with the mesh and the thickness.", "The moments are sizes, for each element's outermost atoms, however deep those lie. Each is within a sphere whose radius is about 0.4 of its atom's shortest bond, so a change in that bond at the face changes the value by that alone.", "The cut breaks 15.1 V–S (2.41 to 2.50 Å) and 3.8 V–V (2.98 Å) bonds per nm², for the two new faces together.", "The slab is bare and stoichiometric. A learned potential (PET-OMat) chose its cut and starting positions, from which r²SCAN relaxed it. A reconstruction may have been missed, and no other thickness was tried.", "The remaining notes are on the crystal's structure and ground state.", "Without a U, r²SCAN can turn an insulating sulfide or selenide with moments into a metal, as r²SCAN did GaV₄S₈ in our tests, though most such metals had no gap in HSE06 either.", "r²SCAN can give a metal moments that are too large, or that the real one lacks, and can choose the wrong order.", "r²SCAN's large moments on V made several metals' volumes over 5% too large in our tests."], "caution": "The crystal's structure or ground state is in some doubt; see the notes after the results.", "values": {"surface_energy_J_per_m2": 0.76, "work_function_eV": 5.41, "tensile_surface_stress_averaged_over_directions_N_per_m": 0.6, "outer_atoms_move_out_from_slab_middle_A": {"V": -0.48, "S": 0.13}, "moment_within_spheres_of_topmost_atoms_μB": {"V": 0.99}, "their_moment_within_spheres_in_the_crystal_μB": {"V": 1.52}}, "structure": {"cell": {"a": 5.995, "b": 6.615, "c": 8.816, "alpha": 99.78, "beta": 90.2, "gamma": 90.03}, "sites": [["V", "2i", 0.2323, 0.1001, 0.0758], ["V", "2i", 0.2357, 0.7471, 0.7454], ["V", "2i", 0.243, 0.4126, 0.4284], ["V", "2i", 0.2609, 0.7556, 0.2484], ["S", "2i", 0.0751, 0.0828, 0.8286], ["S", "2i", 0.0854, 0.4253, 0.1718], ["S", "2i", 0.0875, 0.7512, 0.4972], ["S", "2i", 0.4106, 0.7667, 0.9971], ["S", "2i", 0.4183, 0.0933, 0.3239], ["S", "2i", 0.4216, 0.4228, 0.668]], "relaxed_in": "r²SCAN", "starting_structure": "a calculated one from the Open Quantum Materials Database", "slab": {"atoms": 80, "thickness_A": 13.0, "surface_cell": {"a": 8.82, "b": 11.99, "gamma": 90.2}}}, "ground_state": {"method": "r²SCAN", "program": "dft", "energy_above_hull_meV_per_atom": 18, "magnetic_order": "antiferromagnetic", "kind_of_order_is_decided_in_this_method": false}, "notes_on_the_results": {"notes": ["Another cut of this face gives 0.76 J/m².", "The remaining notes are on the crystal's structure and ground state.", "The crystal's relaxation began in space group R-3 with 10 atoms in the primitive cell, and didn't keep that symmetry.", "The magnetic order is undecided, since the states that were compared may fill their orbitals differently.", "Against the structure on which the magnetic orders were first compared, the lowest one's relaxation strains the crystal by up to 3.4% and shifts atoms by up to 0.17 Å."]}, "run_times": {"this_property": ["The learned potential PET-OMat, first guess at the structure, which DFT may not use (40 atoms): 13 s on 4 vCPUs (Intel Xeon).", "The learned potential PET-OMat, screening and relaxations of candidate slabs, 4 runs: from 2.0 min (at most 96 atoms, 1 face) to 8.3 min (at most 159 atoms, 8 faces) on 16 vCPUs (AMD EPYC), summing to 17 min.", "r²SCAN relaxation in a fixed cell, 5 runs (spin-polarised, cell with vacuum): from 4.0 min (80 atoms, 20 k-points, 7 steps) to 10 min (80 atoms, 20 k-points, 12 steps) on 16 vCPUs (AMD EPYC), summing to 35 min.", "r²SCAN single point, 8 runs (spin-polarised): from 3.8 min (80 atoms, 35 k-points, cell with vacuum) to 8.0 min (120 atoms, 24 k-points, cell with vacuum) on 16 vCPUs (AMD EPYC), summing to 44 min.", "Together these used 25 vCPU-hours.", "These runs were for 5 cuts of its faces together."]}}